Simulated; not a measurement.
{"formula": "ScMgAu", "space_group": "Pnma", "property": "Bader charges", "method": {"name": "r²SCAN, with Bader's analysis of the density", "program": "our DFT code", "known_error": "In our tests on over 100 crystals, our DFT code's and VASP's mean charges of an element differed by 0.01 e in the median, and by about 0.3 e at most, in perchlorates, where our DFT code's match a calculation with all the electrons."}, "notes": ["A Bader charge is not an oxidation state: in a salt it's usually smaller, and in an alloy it also counts how the atoms share the space.", "Our own script averages the atoms' charges, and gives any maximum of the density on a bond between two like atoms of a non-metal or metalloid to those atoms.", "Electrons between the atoms, as in an electride, count as an atom's unless the density has a maximum there.", "The values leave out spin–orbit coupling."], "structure": {"cell": {"a": 5.914, "b": 4.741, "c": 8.431}, "sites": [["Sc", "4c", 0.2002, 0.25, 0.0795], ["Mg", "4c", 0.0168, 0.25, 0.7231], ["Au", "4c", 0.2292, 0.25, 0.4107]], "relaxed_in": "r²SCAN", "starting_structure": "a calculated one from the Open Quantum Materials Database"}, "values": {"mean_charges_e": {"Sc": 1.55, "Mg": 1.44, "Au": -2.99}, "mean_basin_volumes_Å3": {"Sc": 11.9, "Mg": 7.3, "Au": 40.0}}, "ground_state": {"method": "r²SCAN", "program": "our DFT code", "energy_above_hull_meV_per_atom": 0, "magnetic_order": "none"}, "run_times": {"this_property": ["Our DFT code, r²SCAN single point with Bader charges (12 atoms, 378 k-points): 12 s on 16 vCPUs (Intel Xeon)."]}}